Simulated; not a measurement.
{"formula": "Sb3AsSe6", "space_group": "P2_1/m", "property": "electric field gradients and quadrupole couplings", "method": {"name": "r²SCAN+rVV10", "program": "dft", "known_error": "In our tests on 74 crystals, 83 quadrupole couplings of various elements lay typically 10% from the measured ones, and within 25% four times in five, though small ones can be far off."}, "notes": ["The gradients are for atoms at rest. Vzz is the tensor's principal value of largest size. A coupling is the size of eQVzz/h, for the isotope's tabulated quadrupole moment Q (Stone, IAEA, INDC(NDS)-0833, 2021). A site's number counts its element's sites in the structure's order.", "Spin–orbit coupling is left out, which can move the gradients at and beside Sb. In our tests it moved some heavy elements' by next to nothing, and Bi's in Bi₂Se₃ by over half.", "The remaining notes are on the crystal's structure and ground state.", "The ground state's band edges weren't searched for again with spin–orbit coupling, so its gap with that may be too wide. The ground state's two gaps alone don't show whether spin–orbit coupling has inverted the bands."], "caution": "Some of these results are doubtful; see the notes after them.", "structure": {"cell": {"a": 11.885, "b": 3.915, "c": 12.497, "beta": 106.19}, "sites": [["Sb", "2e", 0.0604, 0.25, 0.3418], ["Sb", "2e", 0.4304, 0.25, 0.8607], ["Sb", "2e", 0.645, 0.25, 0.5652], ["As", "2e", 0.8254, 0.25, 0.0534], ["Se", "2e", 0.0347, 0.25, 0.8815], ["Se", "2e", 0.2438, 0.25, 0.2669], ["Se", "2e", 0.3849, 0.25, 0.0552], ["Se", "2e", 0.4249, 0.25, 0.604], ["Se", "2e", 0.7478, 0.25, 0.2128], ["Se", "2e", 0.8666, 0.25, 0.5075]], "relaxed_in": "r²SCAN+rVV10", "starting_structure": "a calculated one from the Alexandria database"}, "values": {"sites": {"Sb1": {"Vzz_1e21_V_per_m2": -19.1, "asymmetry": 0.01, "isotope": "121Sb", "quadrupole_coupling_size_MHz": 251, "highest_NQR_line_MHz": 75.2}, "Sb2": {"Vzz_1e21_V_per_m2": -11.0, "asymmetry": 0.3, "isotope": "121Sb", "quadrupole_coupling_size_MHz": 145, "highest_NQR_line_MHz": 42.6}, "Sb3": {"Vzz_1e21_V_per_m2": 2.45, "asymmetry": 0.89, "isotope": "121Sb", "quadrupole_coupling_size_MHz": 32.2, "highest_NQR_line_MHz": 8.69}, "As": {"Vzz_1e21_V_per_m2": -11.5, "asymmetry": 0.1, "Vzz_axis": "at 40° to its shortest bond (to Se)", "isotope": "75As", "quadrupole_coupling_size_MHz": 86.2, "highest_NQR_line_MHz": 43.2}, "Se1": {"Vzz_1e21_V_per_m2": -37.7, "asymmetry": 0.46}, "Se2": {"Vzz_1e21_V_per_m2": 18.5, "asymmetry": 0.5}, "Se3": {"Vzz_1e21_V_per_m2": -11.9, "asymmetry": 0.72}, "Se4": {"Vzz_1e21_V_per_m2": 7.21, "asymmetry": 0.68}, "Se5": {"Vzz_1e21_V_per_m2": 22.8, "asymmetry": 0.14}, "Se6": {"Vzz_1e21_V_per_m2": -19.1, "asymmetry": 0.43}}}, "ground_state": {"method": "r²SCAN+rVV10", "program": "dft", "energy_above_hull_meV_per_atom": 44, "magnetic_order": "none"}, "notes_on_the_results": {"notes": ["By Löwdin's projections, As's p orbital along the axis of Vzz holds 1.03 electrons, and the two across it 0.88 each on average. These counts move charge from anions to cations, so they compare only between sites with like neighbours, and to about 0.03 electron. In our tests an imbalance of under 0.2 electron followed the gradient poorly.", "Where the asymmetry is near 1, Vzz's sign and axis say little.", "The remaining notes are on the crystal's structure and ground state.", "In r²SCAN+rVV10, a gap as narrow as this crystal's is often half the real one, or less."]}, "run_times": {"this_property": ["r²SCAN+rVV10 single point with electric field gradients (20 atoms, 72 k-points): 16 s on 16 vCPUs (AMD EPYC).", "r²SCAN+rVV10 single point (20 atoms, 72 k-points): 30 s on 16 vCPUs (AMD EPYC).", "Together these used 12 vCPU-minutes."]}}